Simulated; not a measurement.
{"title": "A matched pair for the selective deposition of Ru: Ru(cymene)(chd), with Hacac as the inhibitor, on TiN(100) and on Si₃N₄", "precursor": "Ru(cymene)(chd) [(1,3-cyclohexadiene)(p-cymene)ruthenium]", "inhibitor": "Hacac [acetylacetone (enol)]", "co-reactant": "H₂ [hydrogen]", "series": ["Selective deposition: each precursor, after Hacac [acetylacetone (enol)], on two surfaces. The first is bare TiN(100), and the second is amorphous Si₃N₄ with 4.3 NH₂ and 4.3 NH per nm²", "Selective deposition: Ru(cymene)(chd) [(1,3-cyclohexadiene)(p-cymene)ruthenium], after each inhibitor, on two surfaces. The first is bare TiN(100), and the second is amorphous Si₃N₄ with 4.3 NH₂ and 4.3 NH per nm²"], "method": "Plane-wave PAW DFT, on periodic slabs. Learned potentials quenched any glass and proposed the poses and paths, and r²SCAN+rVV10 refined the lowest, so it gives the structures, bond lengths and charges. The other functionals' energies are single points on those structures, with hybrids only where the slab has a gap. A lower pose or path may exist, and only a few sorts of first reaction were searched. On a layer those were up to three sorts at what is left of the surface, and one attack on the inhibitor.", "known_errors": "Such calculations failed our test of whether they predict a measured selectivity. A kinetic rule, which we fixed beforehand, turned their energies into a call of growth on one surface, on the other, or with no selectivity. It was right for 22 of 50 published cases (44%), where always saying “no selectivity” is right for 25. Of the 25 selective cases it got 6 and had 3 backwards, and it called 9 of the other 25 selective. Where all the functionals agreed it was right for 19 of 38. On 24 further cases it got 11, as does that same guess. This tests the slabs, the energies and that rule together, and says nothing of any one energy's accuracy. The simpler comparisons of rates that are given here weren't tested themselves, and neither they nor the methods' agreement should be read as a forecast of whether or where a film grows. Each surface is one small, ideal patch, which is taken to stay as it is. A rate is that of the most reactive site that was found, however scarce, so a face with few such sites can seem as reactive as one with many. Steps, grain boundaries, dirt, later reactions, the precursor's decomposition in the gas and the growth of nuclei are left out, so a ratio of first steps' rates isn't a film's selectivity. This method's transition states missed our check against measurements: r²SCAN+rVV10 put 18 of 19, mostly of small molecules on silicon and metals, lower against the gas than experiments do, and was off by 0.38 eV on average (76% of their mean size, or 3.7 decades in a rate at 250 °C), and rev-vdW-DF2 by 0.30 eV (59%). A second check judged r²SCAN+rVV10's mean errors by pass marks that we fixed beforehand. Its measurements are mostly of small molecules, and its desorptions mostly of weakly bound ones, near 200 K. The 55 free-energy barriers to desorption from metals were 22% off, mostly too high, which passes, but is no better than guessing one value for all (rev-vdW-DF2 was 30% off, mostly too low, and misses). Without Au and Ag r²SCAN+rVV10's error is 32%, which would miss. The 31 on bare oxides and graphite were 18% off, which passes (rev-vdW-DF2 was 29% off, and misses). The 20 prefactors of desorption were 1.5 decades off, mostly too high, which only just passes, but is no better than guessing one value for all. The 16 free-energy barriers to a first reaction on metals were 26% off, mostly too low, which misses (rev-vdW-DF2 was 26% off, mostly too low, and misses). The 14 free-energy barriers to a layer's decomposition on metals were 51% off, mostly too high, which misses, and is no better than guessing one value for all (rev-vdW-DF2 was 50% off, and misses). The worst was four times too high, in a perfect layer that left its fragments no free site, and 3 more layers gave no value. The 10 chances that a precursor reacts at a collision were 4.2 decades off, too high in 8, which misses, and is no better than guessing one value for all (rev-vdW-DF2 was 4.0 decades off, too high in 8, and misses). About half of those references are our estimates from the dose that saturates a face, whereas the calculation is for its best site. The 12 chances that H₂ or CH₄ reacts at a collision with a metal were 1.6 decades off, too high in 12, which passes (rev-vdW-DF2 was 1.0 decades off, too high in 10, and passes). The 43 full layers' densities were 27% off, which misses. On metals the outcome was right for 42 of 43 molecules that react on heating, and 18 of 27 that leave whole, which misses. Another 5 of its slowest cases hadn't ended. No rate was checked for a precursor of Mo, Ru or Hf, on a native oxide, or for any precursor on a layer. The Si₃N₄ slab isn't in its lowest form. The values here count from the slab as it was prepared, unless they say otherwise.", "definitions": "Energies are electronic ones, in eV, with no zero-point term. A binding energy, a top and a reaction energy count from the surface and the molecule apart, and are negative where they lie lower. A reaction's top is its highest saddle, or what stands in for one, and its products may lie higher still. Its barrier is that top above the whole molecule's bound state, as it's given. No barrier was searched between that state and the gas or a path's start, so the desorption barrier is taken as the binding's size. A reaction's values are those of the site where its path was followed, and its product may lie lower at another. A table of the fastest reaction's rates takes each method's own fastest at each temperature. But on a layer each reaction's way in from the gas was followed too, and gives the top where it's the harder step. A layer's loss counts from the intact layer, with any co-reactant apart. It's that of one of the better-held molecules, so a weaker one may go sooner, and the last ones later. A method that has no value for it is given r²SCAN+rVV10's in the fates. Those and the uptakes are a freshly dosed layer's, before any co-reactant. A star marks what is bound to the surface, and ·H a molecule or ligand that has taken up a hydrogen.", "rates": {"about": "Rates are by transition-state theory, from each named method's energies on r²SCAN+rVV10's structures, with a value for each temperature. The spread is the range of the methods' logarithms. rev-vdW-DF2 and optB88-vdW are close kin, so their agreement shows little. Gases are ideal, with their translation, rigid rotation, symmetry number and spin. Calculated vibrations are r²SCAN+rVV10's harmonic ones, of the whole molecule and of the surface's light atoms that it engages. A small imaginary one counts as real, and any under 50 cm⁻¹ is raised to that. Estimated vibrations come from a rule of ours, which turns a gas's rigid motions into soft vibrations and is fitted to calculated ones, so their prefactors are only typical ones. On 919 calculated states, most of them outside that fit, it misses the free energy's thermal part by 12% on average (about 13-fold in a rate at 280 °C), and by far more with bulky ligands, so it's shifted to match a like calculated state where there is one. For a bulky precursor that is bonded or reacting on an insulator's layer, that shift instead comes from fits of ours to how tightly its structure is held, made on about 4,000 calculated states. With each face left out in turn, they miss those states' thermal part by 5% on average (about threefold in a rate at 250 °C). They're less sure in the most crowded states, and at a top that is no saddle. On a conductor's layer the same fits are used, and are less sure, since they were made on insulators. They're corrected there by half of their mean miss on the clean face, for that precursor or else for others. Every site is taken to cover 0.2 nm², to match the calculated one, to ignore its neighbours and to trap each molecule that strikes it while it's empty. Desorption follows from that by detailed balance. “At once” marks a constant over kT/h, about 10¹³ s⁻¹, where this theory fails and no spread is given. A reaction's rate is how fast an unreacted site is converted for good, if that were its only reaction. A product can fall back until its by-product leaves, or until a further step uses it up, which is assumed to take a second. Only the time that a site spends unreacted is counted, so a rate can exceed that step's. A layer's group that leaves as a molecule counts as lost only once it's in the gas. An H atom that splits off an arriving molecule on a metal is assumed not to return. The rate includes the wait for a molecule, so it can't exceed the collisions, and methods that all reach that limit may still differ on the barrier. Tunnelling, other conformers and a weakly bound molecule's free gliding are left out, so the spread isn't the whole error. These are single steps on an ideal face, and not rates of growth.", "celsius": [150, 250, 350], "pressures_Pa": {"precursor": 10, "inhibitor": 100, "co-reactant": 100}}, "surfaces": {"TiN(100)": {"is": "bare TiN(100)", "work_function_eV": {"r²SCAN+rVV10": 2.79}}, "Si₃N₄": {"is": "amorphous Si₃N₄ with 4.3 NH₂ and 4.3 NH per nm²", "note": "This is one patch of 1.2 nm² of one glass, whose sites differ from each other and from other patches'. Its top has tetrahedra that share an edge, which may be unusually reactive.", "slab's_band_edges_from_the_vacuum_eV": {"r²SCAN+rVV10": {"highest_filled": -4.53, "lowest_empty": -0.76}, "HSE06-D3(BJ)": {"highest_filled": -5.15, "lowest_empty": -0.75}}}}, "precursor_on_the_clean_surfaces": {"Si₃N₄": {"cell": "1.16 nm², 105 atoms before the gas, 1×1 k-points and 510 eV", "whole_molecule": {"held_by": "no bond or hydrogen bond, going by distances", "shortest_distances_Å": {"its H to the face's N": 2.4}, "its_most_stretched_bond": "Ru–C, by 3%", "bader_charge_of_the_bound_molecule_e": -0.01, "binding_energy_eV": {"r²SCAN+rVV10": -1.03, "rev-vdW-DF2": -0.89, "optB88-vdW": -1.21, "HSE06-D3(BJ)": -1.17, "ωB97M-V": -1.18, "spread": "0.32 eV (31%)"}, "vibrations": "calculated"}, "fastest_reaction_by_r²SCAN+rVV10_at_250_C": {"equation": "N–H* + Ru(cymene)(chd) → N–Ru(cymene)(chd·H)*", "doubts": ["Some of these results are doubtful; see the notes after them."], "sort": "addition of the face's N–H to its chd ligand and its Ru", "lengths_at_its_top_Å": {"N–H, parting": 1.46, "H–C, forming": 2.49, "Ru–N, forming": 2.06}, "bader_charge_of_the_gas's_atoms_at_its_end_e": 0.48, "reaction_energy_eV": {"r²SCAN+rVV10": -0.18, "rev-vdW-DF2": -0.07, "HSE06-D3(BJ)": -0.24, "ωB97M-V": -0.03}, "vibrations": "calculated", "log10_prefactor_per_second_at_250_C": 13.6, "notes_on_the_results": {"doubts": ["By r²SCAN+rVV10 at 250 °C its product mostly falls back, so its rate rests on the assumed further step, and would be higher if that is quicker.", "On its path the molecule comes near its periodic image, so the values include that contact."]}}, "other_reactions": [{"equation": "N–H* + Ru(cymene)(chd) → N–Ru(chd)(cymene·H)*", "doubts": ["Some of these results are doubtful; see the notes after them."], "r²SCAN+rVV10": {"reaction_energy_eV": 0.37}, "notes_on_the_results": {"doubts": ["At 250 °C its product mostly falls back.", "Its saddle is very loose, or another motion's.", "On its path the molecule comes near its periodic image, so the values include that contact."]}}, {"equation": "Ru(cymene)(chd) → Ru(cymene)* + chd", "doubts": ["Some of these results are doubtful; see the notes after them."], "r²SCAN+rVV10": {"reaction_energy_with_the_by_product_in_the_gas_eV": 2.42, "the_same_with_the_product_settled_to_a_lower_form_which_the_rates_do_not_use_eV": 1.53}, "notes_on_the_results": {"doubts": ["Another proposed path, which might be lower, came to nothing in DFT."]}}]}}, "inhibitor_on_the_clean_surfaces": {"TiN(100)": {"cell": "1.16 nm², 104 atoms before the gas, 3×3 k-points and 540 eV", "whole_molecule": {"held_by": "2 bonds between its O and the face's Ti and 1 bond between its C and the face's Ti", "shortest_distances_Å": {"its O to the face's Ti": 1.99, "its C to the face's Ti": 2.27}, "its_most_stretched_bond": "C–O, by 14%", "bader_charge_of_the_bound_molecule_e": -1.17, "binding_energy_eV": {"r²SCAN+rVV10": -2.19, "rev-vdW-DF2": -1.7, "optB88-vdW": -1.95, "spread": "0.49 eV (22%)"}, "vibrations": "calculated", "desorption": {"log10_prefactor_per_second_at_250_C": 19.9, "log10_rate_constant_per_second": {"r²SCAN+rVV10": [-0.6, 2.7], "rev-vdW-DF2": [0.3, 4.1, 6.6], "optB88-vdW": [-2.6, 1.8, 4.7]}}}, "fastest_reaction_by_r²SCAN+rVV10_at_250_C": {"equation": "Hacac → acac* + H*, by O–H scission, with the H going to the face's N", "doubts": ["Some of these results are doubtful; see the notes after them."], "sort": "scission of its O–H bond at the face's N", "lengths_at_its_top_Å": {"O–H, parting": 1.14, "H–N, forming": 1.37}, "bader_charge_of_the_gas's_atoms_at_its_end_e": -0.5, "vibrations": "calculated", "log10_prefactor_per_second_at_250_C": 14.4, "notes_on_the_results": {"doubts": ["By r²SCAN+rVV10 at 250 °C its H could return within a second, so its rate holds only if that H is carried off."]}}, "other_reactions": [{"equation": "Hacac → C₅H₇O₂* + H*, by C–H scission, with the H going to the face's N", "notes_on_the_results": {"doubts": ["At 250 °C its product mostly falls back."]}}]}, "Si₃N₄": {"cell": "1.16 nm², 105 atoms before the gas, 1×1 k-points and 540 eV", "whole_molecule": {"held_by": "2 hydrogen bonds between its O and the face's H", "shortest_distances_Å": {"its O to the face's H": 2.11}, "bader_charge_of_the_bound_molecule_e": 0.0, "binding_energy_eV": {"r²SCAN+rVV10": -0.72, "rev-vdW-DF2": -0.67, "optB88-vdW": -0.85, "HSE06-D3(BJ)": -0.76, "ωB97M-V": -0.76, "spread": "0.18 eV (25%)"}, "vibrations": "calculated", "desorption": {"log10_prefactor_per_second_at_250_C": 17.4, "log10_rate_constant_per_second": {"r²SCAN+rVV10": [10.2, 11.6, 12.5], "rev-vdW-DF2": [10.8, 12.0, 12.9], "optB88-vdW": [8.6, 10.3, 11.4], "HSE06-D3(BJ)": [9.7, 11.2], "ωB97M-V": [9.6, 11.1, 12.1]}}}, "fastest_reaction_by_r²SCAN+rVV10_at_250_C": {"equation": "NH₂* + Hacac → acac* + NH₃ (one of its paths)", "doubts": ["Its top is the highest structure on the lowest way through all that DFT's search calculated, and may be no true saddle.", "Some of these results are doubtful; see the notes after them."], "sort": "condensation of its O–H with the face's N–H group", "lengths_at_its_top_Å": {"O–H, parting": 1.83, "H–N, forming": 1.02, "Si–O, forming": 1.73}, "reaction_energy_with_the_by_product_in_the_gas_eV": {"r²SCAN+rVV10": -0.43, "rev-vdW-DF2": -0.37, "optB88-vdW": -0.56, "HSE06-D3(BJ)": -0.5, "ωB97M-V": -0.58, "spread": "0.21 eV (49%)"}, "vibrations": "calculated", "log10_prefactor_per_second_at_250_C": 11.9, "notes_on_the_results": {"doubts": ["An approximate top stands in for its transition state, so its rate is rough."]}}, "other_reactions": [{"equation": "Hacac → acac* + H*, by O–H scission, opening one of the face's Si–N bonds", "notes_on_the_results": {"doubts": ["At 250 °C its product mostly falls back."]}}, {"equation": "NH₂* + Hacac → acac* + NH₃ (one of its paths)", "r²SCAN+rVV10": {"reaction_energy_with_the_by_product_in_the_gas_eV": -0.04, "the_same_with_the_product_settled_to_a_lower_form_which_the_rates_do_not_use_eV": -0.2}}]}}, "inhibitor_layers": {"TiN(100)": {"form": "a layer of C₅H₇O₂ from Hacac, held by O–Ti bonds (Hacac → C₅H₇O₂* + ½ H₂)", "doubts": ["Some of these results are doubtful; see the notes after them."], "molecules_in_the_cell": 6, "molecules_per_nm2": 3.4, "height_Å": 5.0, "bonds_to_the_face": {"O–Ti": {"for_each_molecule": 2.0, "mean_Å": 1.98}}, "share_of_the_face_hidden_from_above": 0.95, "widest_opening_from_above_Å": 0.7, "widest_opening_with_one_missing_Å": 2.2, "energy_of_adding_the_first_eV": {"r²SCAN+rVV10": -2.22, "rev-vdW-DF2": -1.87, "optB88-vdW": -2.12, "spread": "0.35 eV (16%)"}, "loss_by_H₂": {"equation": "C₅H₇O₂* + H₂ → Hacac + H*", "note": "In r²SCAN+rVV10 its top is crossed far faster than this, and the rate is set by the escape of what leaves.", "reaction_energy_with_the_by_product_adsorbed_eV": {"r²SCAN+rVV10": 0.97, "rev-vdW-DF2": 1.17, "optB88-vdW": 1.17, "spread": "0.20 eV (21%)"}, "reaction_energy_with_the_by_product_in_the_gas_eV": {"r²SCAN+rVV10": 2.23, "rev-vdW-DF2": 1.91, "optB88-vdW": 2.25, "spread": "0.34 eV (15%)"}, "vibrations": "calculated", "log10_rate_per_molecule_per_second": {"r²SCAN+rVV10": [-16.7, -11.6, -8.1], "rev-vdW-DF2": [-12.9, -9.2, -7.2], "optB88-vdW": [-16.9, -11.8, -8.3], "spread": [4.0, 2.6, 1.1]}}, "notes_on_the_results": {"doubts": ["The program warned of the cell with 3 molecules (density in vacuum).", "The program warned of the cell with 4 molecules (density in vacuum).", "The program warned of the cell with 5 molecules (density in vacuum).", "The program warned of the cell with 7 molecules (density in vacuum).", "The program warned of the layer with a hole (density in vacuum)."]}}, "Si₃N₄": {"form": "a layer of C₅H₇O₂ from Hacac, held by O–Si bonds, in place of some of the face's NH₂ (Hacac + NH₂* → C₅H₇O₂* + NH₃)", "molecules_in_the_cell": 4, "molecules_per_nm2": 3.4, "height_Å": 4.0, "bonds_to_the_face": {"O–Si": {"for_each_molecule": 1.0, "mean_Å": 1.68}}, "hydrogen_bonds": {"the face's N–H to its O": {"for_each_molecule": 1.0, "mean_Å": 2.02}}, "share_of_the_face_hidden_from_above": 0.93, "widest_opening_from_above_Å": 1.2, "widest_opening_with_one_missing_Å": 3.9, "face's_protons_left_in_the_cell": {"N–H": 7}, "energy_of_adding_the_first_eV": {"r²SCAN+rVV10": -0.43, "rev-vdW-DF2": -0.37, "optB88-vdW": -0.56, "HSE06-D3(BJ)": -0.5, "ωB97M-V": -0.58, "spread": "0.21 eV (49%)"}, "notes_on_the_results": {"doubts": ["By r²SCAN+rVV10 this form wouldn't be taken up in 100 s at 100 Pa and then stay for a second, between 100 and 300 °C, so the layer may not form."]}}}, "precursor_on_a_full_layer": {"TiN(100)": {"cell": "1.78 nm², with 244 atoms in the slab and its layer, 2×2 k-points and a cutoff of 540 eV", "whole_molecule": {"held_by": "no bond or hydrogen bond, going by distances", "shortest_distances_Å": {"its H to an inhibitor's H": 2.14}, "bader_charge_of_the_bound_molecule_e": 0.0, "binding_energy_eV": {"r²SCAN+rVV10": -0.75, "rev-vdW-DF2": -0.64, "optB88-vdW": -0.96, "spread": "0.32 eV (43%)"}, "vibrations": "estimated", "desorption": {"log10_prefactor_per_second_at_250_C": 18.9, "log10_rate_constant_per_second": {"r²SCAN+rVV10": [11.3, 12.8, "at once"], "rev-vdW-DF2": [12.6, "at once", "at once"], "optB88-vdW": [8.9, 10.8, 12.1], "spread": [3.7, null, null]}}}}, "Si₃N₄": "It isn't given here, since this layer isn't shown to stay at any of these temperatures, by any of the methods."}, "precursor_on_a_layer_with_one_molecule_missing": {"TiN(100)": {"cell": "1.78 nm², with 230 atoms in the slab and its layer, 2×2 k-points and a cutoff of 540 eV", "whole_molecule": {"held_by": "no bond or hydrogen bond, going by distances", "shortest_distances_Å": {"its H to an inhibitor's H": 2.08}, "height_of_its_Ru_above_the_undisturbed_layer's_highest_heavy_atom_Å": 3.3, "bader_charge_of_the_bound_molecule_e": 0.0, "binding_energy_eV": {"r²SCAN+rVV10": -0.64, "rev-vdW-DF2": -0.53, "optB88-vdW": -0.84, "spread": "0.31 eV (48%)"}, "vibrations": "estimated", "desorption": {"log10_rate_constant_per_second": {"r²SCAN+rVV10": [12.6, "at once", "at once"], "rev-vdW-DF2": ["at once", "at once", "at once"], "optB88-vdW": [10.3, 12.0, 13.1]}}}}, "Si₃N₄": "It isn't given here, since this layer isn't shown to stay at any of these temperatures, by any of the methods."}, "run_times": {"about": "Measured hours of all the calculations that this pair draws on, most of which other records share. A card is a GPU.", "programs": ["dft", "dft", "PET-MAD-S 1.6.0", "dft-python", "simple-dftd3 1.7"], "r²SCAN+rVV10": {"core_hours": 2599.39}, "rev-vdW-DF2": {"core_hours": 153.46}, "optB88-vdW": {"core_hours": 159.18}, "HSE06-D3(BJ)": {"core_hours": 34.47, "card_hours": 0.1}, "ωB97M-V": {"core_hours": 44.49, "card_hours": 0.18}, "searches, and other runs": {"core_hours": 875.71, "card_hours": 0.33}}}